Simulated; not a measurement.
{"formula": "Cs3Ce2TbS6", "space_group": "C2/m", "property": "effective masses", "method": {"name": "r²SCAN+rVV10 without spin–orbit coupling or phonons, as the bare bands' conductivity masses, averaged over each edge's carriers at 300 K", "program": "Our DFT code and BoltzTraP2 26.3.1", "known_error": "We have no test on magnets or on bands as narrow as its holes', whose masses depend strongly on the functional, and whose real carriers often hop as small polarons."}, "notes": ["A carrier's mass is the harmonic mean over directions.", "The distance to the next band is the least at one k-point, among the states within 0.1 eV of the edge.", "Real 4f levels, which are left out, can lie within the gap, and then take the place of a band edge.", "The moments are held in their order, which a real crystal may have lost at 300 K. Another order, even of nearly the same energy, can halve or double a heavy mass.", "Values are capped at 50 mₑ. A heavier mass is only rough, and the interpolation's noise can make it far too light.", "Coordinates of k are in the reciprocal axes of the conventional cell.", "The remaining notes are on the crystal's structure and ground state.", "Tb is calculated as trivalent, with its 4f electrons held in the core, so their moment and levels are left out. Its PAW file is pslibrary's, regenerated with an added f projector that was set by agreement with VASP.", "r²SCAN leaves the 4f electron of trivalent Ce at the Fermi level, which can make an insulator a metal. A partly filled 4f shell has several states in r²SCAN, and a calculation can end in one that is up to 0.1 eV per atom above the lowest.", "Beside the open 4f shell of trivalent Ce, Eu or Yb, the gap in r²SCAN+rVV10 usually opens at the 4f levels, and was 4 to 8 times too narrow in our tests on five oxides.", "r²SCAN+rVV10 can choose the wrong magnetic order, or give one to a crystal that really has none."], "caution": "Some of these results are doubtful; see the notes after them.", "values": {"electron_mass_mₑ": 0.6, "electron_masses_by_direction_mₑ": {"at 6° from the normal to the ab plane": 0.63, "across that direction": 0.58}, "electron_density_of_states_mass_mₑ": 1.3, "effective_density_of_conduction_states_at_300_K_per_cm3": 3.8e+19, "conduction_bottom_at": "zone-boundary point k = (0, 1, 0)", "distance_to_the_next_conduction_band_of_its_spin_eV": 0.25, "hole_mass_mₑ": "over 50", "hole_masses_by_direction_mₑ": {"at 7° from the normal to the bc plane": "over 50", "along b": "over 50", "at 7° from c": "over 50"}, "hole_density_of_states_mass_mₑ": 31, "effective_density_of_valence_states_at_300_K_per_cm3": 4.3e+21, "valence_top_at": "Γ", "distance_to_the_next_valence_band_of_its_spin_eV": 2.0}, "structure": {"cell": {"a": 7.269, "b": 12.59, "c": 8.38, "beta": 106.8}, "sites": [["Cs", "2a", 0, 0, 0], ["Cs", "4g", 0, 0.3323, 0], ["Ce", "4h", 0, 0.1666, 0.5], ["Tb", "2d", 0, 0.5, 0.5], ["S", "4i", 0.238, 0, 0.6866], ["S", "8j", 0.2241, 0.3379, 0.686]], "relaxed_in": "r²SCAN+rVV10", "starting_structure": "a calculated one from the Alexandria database"}, "ground_state": {"method": "r²SCAN+rVV10", "program": "our DFT code", "energy_above_hull_meV_per_atom": 5, "magnetic_order_without_the_4f_moments_of_Tb": "antiferromagnetic", "kind_of_order_is_decided_in_this_method": false}, "notes_on_the_results": {"notes": ["The valence band comes within 0.02 eV of its top at the zone-boundary point k = (0, 1, 0) too.", "Holes, whose edge lies at Γ: 1000 mₑ at 7° from the normal to the bc plane, 1300 along b and 1600 at 7° from c, with a harmonic mean of 1200. Their band comes within 0.02 eV of that edge at the zone-boundary point k = (0, 1, 0), where the gap counts as direct. Their density-of-states mass, with all bands and valleys, is 30.7 mₑ. At the edge's own wavevector, the next band of its spin lies 2.00 eV lower. Among the states within 0.1 eV of the edge, that vertical distance is no smaller.", "The gap of these bands, 0.68 eV, is well under HSE06's, 2.86, so their edges may be other states than the real ones, or have other shapes.", "The conduction band may be cerium's 4f, which r²SCAN misplaces.", "The remaining notes are on the crystal's structure and ground state.", "The magnetic order is undecided, since the lowest states are too close to rank with confidence.", "The gap depends on the order: in r²SCAN+rVV10 and on the same k-points, another state, with a net moment of 2.0 μB per formula unit, has a gap that is 0.09 eV narrower."]}, "run_times": {"this_property": ["Our DFT code, r²SCAN+rVV10 single point with band energies, 5 runs (12 atoms, 100 k-points, spin-polarised): from 67 s (bands at 238 k-points) to 4.0 min (bands at 320 k-points) on 16 vCPUs, summing to 15 min.", "BoltzTraP2, band interpolation and Boltzmann transport (12 atoms, 12 bands, 518 irreducible k-points): 6 s on 4 vCPUs (AMD EPYC).", "Together these used 3.9 vCPU-hours."]}}